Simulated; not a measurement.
{"formula": "Co4Ir3", "space_group": "P-1", "property": "plasma frequency and Fermi velocity", "method": {"name": "r²SCAN", "program": "The DFT code and BoltzTraP2 26.3.1", "known_error": "In our tests on 28 metals, its plasma frequencies missed the measured ones by 13% in the median and were mostly too high, most of all in the magnets Fe and FeSn, at 1.7 and 2.6 times the measured."}, "notes": ["BoltzTraP2 interpolated the bands from 13394 irreducible k-points. The sums over the Fermi surface are at 300 K, without spin–orbit coupling. The plasma frequency is Drude's, unscreened. All electrons are taken to have one mean free path λ, which isn't calculated. Correlations that make electrons heavier are left out.", "These are the figures of the magnetic order that is given, and can change much with that order.", "The remaining notes are on the crystal's structure and ground state.", "r²SCAN puts the magnetic metals Cr, Fe and Co too low in energy beside many of their compounds, so one that has been made can seem unstable, most of all where that element is among its competing phases.", "The magnetic orders were compared without spin–orbit coupling, which is strong on Ir, and can change which is lowest.", "r²SCAN can give a metal moments that are too large, or that the real one lacks, and can choose the wrong order."], "caution": "Some of these results are doubtful; see the notes after them.", "structure": {"cell": {"a": 5.213, "b": 5.919, "c": 6.416, "alpha": 111.63, "beta": 91.58, "gamma": 103.18}, "sites": [["Co", "1a", 0, 0, 0], ["Co", "1d", 0.5, 0, 0], ["Co", "2i", 0.0724, 0.2824, 0.4253], ["Co", "2i", 0.2138, 0.8597, 0.2828], ["Co", "2i", 0.3542, 0.4228, 0.143], ["Ir", "2i", 0.1406, 0.5817, 0.8598], ["Ir", "2i", 0.2793, 0.1438, 0.722], ["Ir", "2i", 0.429, 0.7168, 0.5702]], "relaxed_in": "r²SCAN", "starting_structure": "a calculated one from the Alexandria database"}, "values": {"plasma_frequency_eV": 4.97, "rms_fermi_velocity_1e5_m_per_s": 3.61, "resistivity_times_mean_free_path_1e-16_ohm_m2": 8.4, "lowest_plasma_frequency_eV": 4.79, "highest_plasma_frequency_eV": 5.17, "resistivity_times_mean_free_path_along_best_axis_1e-16_ohm_m2": 7.88, "resistivity_times_mean_free_path_along_worst_axis_1e-16_ohm_m2": 9.11, "spin_polarisation_of_current_percent": 10}, "ground_state": {"method": "r²SCAN", "program": "dft", "energy_above_hull_meV_per_atom": 78, "magnetic_order": "ferromagnetic"}, "notes_on_the_results": {"notes": ["The plasma frequency is 5.17 eV at 7° from b, 4.95 at 20° from [10−1] and 4.79 at 22° from [101], with a root mean square of 4.97.", "The resistivity times λ is 7.88 × 10⁻¹⁶ Ω m² at 9° from b, 8.29 at 19° from [10−1] and 9.11 at 19° from [101], with a harmonic mean of 8.40.", "The mean plasma frequency is 3.69 eV for the majority spin and 3.33 eV for the minority spin, which add in squares. In these sums the two spins have 0.28 and 0.64 states per eV and atom, with root-mean-square velocities of 4.87 and 2.89 × 10⁵ m/s. With one relaxation time, the current's spin polarisation is 10%, in favour of the majority spin.", "These figures aren't quite converged: between the two densest k-meshes that were used, the lowest, the middle and the highest plasma frequency differ by 0.18, 0.20 and 0.22 eV, and their root mean square by 4%."]}, "run_times": {"this_property": ["r²SCAN single point with band energies, 83 runs (14 atoms, 576 k-points, spin-polarised): from 57 s (bands at 275 k-points) to 2.3 min (bands at 279 k-points) on 16 vCPUs (AMD EPYC), summing to 2.4 h.", "BoltzTraP2, band interpolation and Boltzmann transport, 3 runs (14 atoms, 27 bands): from 11 s (218 irreducible k-points) to 24 s (1,622 irreducible k-points) on 4 vCPUs (AMD EPYC), summing to 51 s.", "BoltzTraP2, band interpolation and Boltzmann transport, 2 runs (14 atoms, 28 bands): 77 s (4,676 irreducible k-points) and 10 min (13,394 irreducible k-points) on 32 vCPUs (AMD EPYC).", "Together these used 45 vCPU-hours."]}}